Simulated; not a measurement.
{"formula": "SrNb2O6", "space_group": "P2_1/c", "property": "point defect", "of": {"defect": "W on Nb's site", "site": ["Nb", "4e", 0.0122, 0.5258, 0.144]}, "method": {"name": "r²SCAN supercell at one k-point, searched from several starting structures in PBEsol, relaxed in VASP, given its energies by single points in our DFT code, corrected for its size, and set against HSE06's band edges", "program": "VASP 6.6.1 for the supercells' structures, with our DFT code for their energies, our DFT code for the band edges and the permittivity, our DFT code for the search for higher spins, and pydefect 0.10.1 for the correction", "known_error": "Twenty donors' levels were 0.15 eV from measured ones on average, but the seven deeper than 0.1 eV were 0.4 off and the worst 1.4; formation energies were 0.5 eV off for Schottky and Frenkel pairs, nearly all in halides, and a like calculation of neutral oxygen vacancies was 0.8 eV off. All those tests but the oxygen vacancies' had VASP's energies for the supercells, and not our DFT code's. For those energies the cells weren't relaxed again in our DFT code, which would usually change the energies only slightly. A capture's relaxation and emission peak are more sensitive to that."}, "notes": ["The remaining notes are on the crystal's structure and ground state.", "In a wide-gap oxide of Ti, V, Nb, Ta, Mo or W, the gap in r²SCAN is typically 0 to 15% below the measured edge of absorption, by our tests."], "caution": "Some of these results are doubtful; see the notes after them.", "structure": {"cell": {"a": 7.717, "b": 5.601, "c": 11.046, "beta": 90.32}, "sites": [["Sr", "4e", 0.2499, 0.0352, 0.0391], ["Nb", "4e", 0.0122, 0.5258, 0.144], ["Nb", "4e", 0.4765, 0.0336, 0.3573], ["O", "4e", 0.0336, 0.7187, 0.9743], ["O", "4e", 0.0483, 0.6373, 0.712], ["O", "4e", 0.2486, 0.1408, 0.3711], ["O", "4e", 0.2508, 0.0328, 0.6462], ["O", "4e", 0.4491, 0.6421, 0.7129], ["O", "4e", 0.4668, 0.7195, 0.9743]], "relaxed_in": "r²SCAN", "starting_structure": "a measured one from the Crystallography Open Database"}, "values": {"host_band_gap_eV": 4.53, "stable_charges": null, "transition_levels": [{"charges": "+1/0", "above_valence_band_eV": 4.08, "below_conduction_band_eV": 0.45, "kind": "electron localised at the defect"}, {"charges": "0/-1", "above_valence_band_eV": null, "below_conduction_band_eV": null}], "formation_energy_with_fermi_level_at_valence_band_top_eV": {"+1": -3.58, "0": 0.5, "-1": 4.76}, "formation_energy_with_fermi_level_in_mid_gap_eV": -1.31, "growth_for_these_energies": {"favours_the_defect": "most", "chemical_potentials_from_elements_at_0_K_eV": {"W": 0.0, "Nb": -2.27}, "in_equilibrium_with": ["solid WO₂ from the Materials Project", "solid SrWO₄ from the Materials Project"]}, "unpaired_electrons": {"+1": 0, "0": 1, "-1": 2}, "capture_of_a_carrier": {"charge_before": 0, "captures": "hole", "zero_phonon_line_eV": 4.08, "relaxation_energy_eV": 0.76, "mean_phonon_energy_meV": 84, "huang_rhys_factor": 9.1, "classical_barrier_to_nonradiative_capture_eV": 3.6, "emission_peak_if_radiative_eV": 3.32, "emission_width_at_300_K_eV": 0.62}}, "ground_state": {"method": "r²SCAN", "program": "our DFT code", "energy_above_hull_meV_per_atom": 0, "magnetic_order": "none"}, "notes_on_the_results": {"notes": ["Charges from +1 to −3 were calculated, in a supercell of 72 atoms whose images lie 9.5 Å apart. There, at one mean-value k-point, away from Γ, VASP relaxed 17 defect structures with PBEsol, and then, with r²SCAN, the best at each charge that the defect held. A relaxation stops, often at its first step in the second functional, once it is predicted to gain under 4 meV more in the first or 8 meV in the second, and that gain is counted. One that runs out of steps may have up to 50 meV left. The size correction (after Kumagai and Oba) uses a static permittivity of 16 to 51 by axis. Of two sites it is on the one that is lowest at a charge of +1, by 0.02 eV in PBEsol. Its other charges were started only there, and on another site its levels may differ.", "Aligned by the mean electrostatic potential, HSE06's valence-band top lies 0.72 eV below r²SCAN's, and its conduction-band bottom 0.30 eV above r²SCAN's, whose gap is 3.51 eV with the supercell's settings. Unless it is said below, a deep level stays put while those edges move, so its depth changes by that edge's shift.", "The formation energies and levels are from single points in our DFT code with r²SCAN, at the same k-point, on the structures that VASP relaxed: the perfect cell's and the defect's at charges of +1, 0, −1 and −3, and also as the trapped electron distorts it. The elements' energies are our DFT code's too, as the chemical potentials are. The structures, the spins, the orbitals that decide which states count and the relaxation that follows a capture are VASP's. So are r²SCAN's own gap and band edges above, and the energy by which the perfect crystal traps a carrier, which therefore compares only roughly with the energies here. Any other structure's energy is VASP's, plus the two codes' difference at the nearest of those charges.", "At the level (+1/0) the electron is localised on a single W (one with 6 O neighbours). Its energy is taken from the orbital that it fills, in the distorted cell with that orbital empty, since r²SCAN would spread it out, and moves with the conduction-band bottom from r²SCAN to HSE06. The level (0/−1) isn't settled, since if the localised electron comes out too deep, it comes out too near the conduction band. The crossing (+1/−1) doesn't depend on that, and lies 4.17 eV above the valence-band top.", "At a charge of +1, it has 6 O at 1.83 to 2.09 Å, where Nb had 6 O at 1.87 to 2.17 Å. At a charge of −1, with two unpaired electrons and 42% of the atoms' spin on one W, it has 6 O at 1.88 to 2.07 Å, where Nb had 6 O at 1.87 to 2.17 Å. At a charge of 0 the defect has the localised electron. 55% of its orbital is on one W, with 7% on one Nb nearby. The W's 6 bonds to O, of 1.83 to 2.09 Å, change by between −0.01 and +0.08 Å.", "Where a closed shell's last filled and first empty orbitals lay close in energy and were at least partly localised, our DFT code relaxed it in r²SCAN both without spin and as a triplet. For the charge of −1, where they lay 0.21 eV apart, the triplet was then relaxed in VASP too, and there it lies 0.66 eV lower than the closed shell once the spread carriers have moved with the band edges (0.06 eV lower before), and so takes its place. For the charge of −3, where they lay 0.12 eV apart, the triplet puts an electron into the conduction band, and so isn't counted as a state of the defect; its total energy is 0.12 eV lower than the closed shell's. With the true, wider gap the defect might hold such a triplet, so the spin at −3 is unsure in r²SCAN. No state with opposed spins and no net moment was sought.", "For the charge of −3 the higher spin is passed over only for how its spread carriers are counted. With the true, wider gap the defect might hold them otherwise than in r²SCAN, and that spin might then be the lower. So the energy at a charge of −3 turns on that, and isn't settled. That leaves the list of stable charges unsettled.", "At a charge of 0 the defect can capture a hole from the valence-band top, which frees 4.08 eV. The atoms then move, by 1.7 amu^½ Å in mass-weighted distance, and give 0.76 eV to phonons, so the emission peaks at 3.32 eV. Of that relaxation, 0.33 eV is the correction for the cell's size, mostly for the ions' polarisation beyond it. The motion and its forces are only those within the cell. By the forces that set off that motion, the phonons' mean energy is 84 meV, and so the Huang–Rhys factor is 9.1. That makes the band 0.60 eV wide at half its height in the cold, and 0.62 eV at 300 K. The two states' parabolas cross 3.6 eV up, which is the classical barrier to capture without light. Any error in HSE06's gap passes into these energies. Stiff modes rule the phonons' mean energy, so the Huang–Rhys factor is a lower bound. The hole is taken from its band's edge, though by this method it first traps itself in this crystal, by 0.84 eV, which would lower the zero-phonon line by as much. In our tests in GaN, this method's emission peaks were 0.15 to 0.9 eV too low.", "Where W has a partly filled d or f shell, its levels are less sure, since r²SCAN misplaces such a shell. At a charge of −1 the extra electrons spread widely from each of the search's usual starting structures that settled in PBEsol, whose conduction band lies too low. So four distorted starting structures were relaxed again at a k-point where that band lies 0.07 eV higher. None gave a settled structure with those electrons localised in the gap. The triplet at that charge comes from a separate test. A DX centre isn't ruled out.", "This method gives each carrier all of its band edge's move from r²SCAN to HSE06, or none of it, though a carrier may really take a part. Carriers in a wide orbital are given all of it, which raises the calculated state by 1.2 eV at a charge of −3, and may be too much. So the energy at a charge of −3 turns on that, and isn't settled.", "These further numbers aren't settled. A state at a charge of −2 isn't counted, since some of the charge is in a band. If it is counted, then by r²SCAN's own states, at +1, 0, −1, −2 and −3, without the trapped one, (−1/−2) lies 0.05 eV below the conduction-band bottom. A carrier in a wide orbital is counted from its band edge there, and moves with it from r²SCAN to HSE06. The energy of so spread an electron depends on the cell. At its one k-point, the perfect crystal's lowest empty level lies 0.06 eV above the conduction-band bottom.", "By this method an electron also traps itself in the perfect crystal, by perhaps 0.20 eV, so no more than the rest of its depth binds it to the defect.", "These numbers aren't settled, and are only for information. The charges that came out stable are +1, 0 and −1. With the Fermi level at the valence-band top, the formation energy came out at 14.62 eV at a charge of −3. Counted from the valence-band top, the runs put the level (0/−1) at 4.26 eV.", "O₂ is taken as no richer than at 1000 K and 1 bar, and all else is at 0 K. With the Fermi level less than 3.58 eV above the valence-band top its energy is below zero, so it would form until it had pushed the Fermi level back.", "The charge 0 is stable by only 0.09 eV, which is within this method's error, so it may not be stable at all. Each charge's spin was chosen in PBEsol, unless a triplet was run as above, and at a k-point that splits degenerate levels, so a higher one may be the true one. Only the nearest neighbours are listed, so longer bonds may be left out. In such a compound of Nb, HSE06's gap may be too wide as well as too narrow, and the levels' depths err with it. The edges' error also passes into the formation energies of charged states, and of those with a shallow or localised carrier."]}, "run_times": {"this_property": ["Our DFT code, r²SCAN single point, 8 runs: from 14 s (72 atoms, 1 k-point, charged cell) to 82 s (72 atoms, 1 k-point, spin-polarised, charged cell) on 4 vCPUs (Intel Xeon), summing to 5.3 min.", "Our DFT code, HSE06 single point (36 atoms, 18 k-points): 1.7 min on 16 vCPUs (AMD EPYC 9R45).", "Our DFT code, r²SCAN single point with band energies, 2 runs (36 atoms, 48 k-points): 35 s (bands at 4 k-points) and 85 s (bands at 12 k-points) on 4 vCPUs (Intel Xeon).", "Our DFT code, r²SCAN DFPT Γ-point phonons, permittivity and Born charges with their ground state (36 atoms, 24 k-points, further k-points of its own for the field's response): 7 s on one H100 GPU.", "pydefect, finite-size charge corrections, 29 runs: 2 to 6 s each on 4 vCPUs, summing to 76 s.", "Our DFT code, r²SCAN relaxation of a supercell's atoms, to compare its spins, 4 runs (72 atoms, 1 k-point): from 3.5 min (4 steps) to 14 min (spin-polarised, 6 steps) on 4 vCPUs (Intel Xeon), summing to 32 min.", "Its runs, timed or not, include those on the perfect crystal, and any on an element, but not those behind its hull of competing phases."]}}